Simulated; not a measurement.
{"formula": "CrN", "space_group": "Fm-3m", "property": "the electronic and static permittivities, Born charges and optical vibrations at Γ", "method": {"name": "the dielectric response, starting from the crystal as relaxed in HSEsol", "program": "our DFT code", "run_in": "HSEsol", "as_run": ["Our DFT code calculated the response to a field and the vibrations at Γ by perturbation theory in HSEsol, for the relaxed crystal, in its magnetic order and averaged over that order's domains. The force constants come from a coarser k-mesh than usual, on which soft polar vibrations come out too soft."], "by_quantity": ["birefringence: HSEsol, of the electrons alone, at long wavelengths; in size", "refractive index: HSEsol, of the electrons alone, at long wavelengths"], "in_general": "Perturbation theory gives the electronic permittivity and, except in most magnets, the Born charges. Where it can't take the ground state's functional, another stands in. Harmonic vibrations give the ions' part. Against measurements, r²SCAN's electronic permittivity was typically 5% off (HSE06's 2%), at worst 31% high or 66% low, and the top frequency 3%. Across 120 crystals, r²SCAN's static permittivity was typically 4% off below 20, and 21% above. Our DFT code gives the electrons' response and force constants. A repeat uses VASP. Our own scripts take slopes where runs give only forces or Berry phases, impose symmetry and sum rules, find the modes, and apply Gonze and Lee's formulas."}, "notes": ["Our DFT code calculated the response to a field and the vibrations at Γ by perturbation theory in HSEsol, for the relaxed crystal, in its magnetic order and averaged over that order's domains. The force constants come from a coarser k-mesh than usual, on which soft polar vibrations come out too soft."], "values": {"electronic_permittivity": 12.39, "static_permittivity": 33.2, "refractive_index": 3.52, "birefringence": 0, "lowest_optical_vibration_at_Γ_in_cm⁻¹": 433, "highest_vibration_at_Γ_without_the_longitudinal_shift_in_cm⁻¹": 433, "highest_vibration_at_Γ_with_the_longitudinal_shift_in_cm⁻¹": 708}, "structure": {"cell": {"a": 4.106}, "sites": [["Cr", "4a", 0, 0, 0], ["N", "4b", 0.5, 0.5, 0.5]], "relaxed_in": "HSEsol", "starting_structure": "a measured one from the Crystallography Open Database"}, "notes_on_the_results": {"notes": ["Electronic permittivity ε∞, with the ions held: 12.39. Well below the gap and above the vibrations, the mean gives a refractive index of 3.520.", "Born charges in e, as means over directions: Cr +3.89, N −3.89.", "Static permittivity, with the ions free and the cell held: 33.2. The ions' part comes from the vibration at 433 cm⁻¹, whose kinetic energy is 79% N and 21% Cr.", "Optical vibrations at Γ, without the longitudinal shift, in cm⁻¹: 433* (×3). Those marked * are infrared-active. With the field that a long polar wave brings, the highest frequency in any direction is 708 cm⁻¹."]}, "run_times": {"this_calculation": ["Our DFT code, HSEsol DFPT Γ-point phonons with their ground state (8 atoms, 64 k-points, spin-polarised): 20 min on 16 vCPUs (Intel Xeon).", "Our DFT code, HSEsol single point (8 atoms, 108 k-points, spin-polarised): 29 s on 16 vCPUs (AMD EPYC).", "Our DFT code, HSEsol DFPT permittivity and Born charges with their ground state (8 atoms, 108 k-points, spin-polarised): 11 min on 16 vCPUs (AMD EPYC).", "Our DFT code, HSEsol DFPT permittivity and Born charges with their ground state (8 atoms, 432 k-points, 1,176-point k-mesh for the field's response in a reduced basis, 48-point k-mesh for the exact exchange in that response, spin-polarised): 45 min on 32 vCPUs (AMD EPYC).", "Together these used 33 vCPU-hours."]}}